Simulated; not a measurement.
{"formula": "In2V2O7", "space_group": "Cm", "property": "magnetic ground state among collinear orders", "method": {"name": "r²SCAN+U (U = 1 eV on V)", "program": "dft", "known_error": "On oxides and halides with a U in our tests, it told rightly whether a magnet has a net moment or is an antiferromagnet in 158 of 184, missed measured ordered moments by 0.3 μB on average, and gave an order to 10 of 11 that really have none."}, "notes": ["The moments are spins alone, and a site's is that within a sphere whose radius is about 0.4 of its atom's shortest bond.", "A label such as V2 counts that element's sites, in the structure's order.", "The crystal's structure is within 0.1 Å of space group C2/m.", "A U can give moments to a compound with one d electron that really has none, as it does the metal SrVO₃, and VO₂, whose ions really pair.", "With a U, an order of the d orbitals can distort a crystal far more than it really does."], "caution": "Some of these results are doubtful; see the notes after them.", "values": {"magnetic_order": "ferromagnetic", "kind_of_order_is_decided_in_this_method": false, "net_moment_μB_per_formula_unit": 2.0, "magnetisation_T": 0.16, "site_moments_μB": {"V2": 0.72, "V1": 0.87, "O2": -0.17}, "list_of_orders": [{"order": "spins opposed in none of the V1–V2 pairs at 3.17 Å, none at 3.52 Å, all at 4.68 Å and none at 4.72 Å", "energy_meV_per_magnetic_atom": -0.1}, {"order": "parallel spins", "energy_meV_per_magnetic_atom": 0}, {"order": "spins opposed in none of the V1–V2 pairs at 3.17 Å, none at 3.52 Å, none at 4.68 Å and all at 4.72 Å", "energy_meV_per_magnetic_atom": 1.3}, {"order": "spins opposed in half of the V1–V2 pairs at 3.17 Å, none at 3.52 Å, 3/4 at 4.68 Å and half at 4.72 Å", "energy_meV_per_magnetic_atom": 1.3}, {"order": "spins opposed in none of the V1–V2 pairs at 3.17 Å, all at 3.52 Å, half at 4.68 Å and none at 4.72 Å (0.6 μB on V)", "energy_meV_per_magnetic_atom": 106}]}, "structure": {"cell": {"a": 6.355, "b": 9.127, "c": 5.142, "beta": 100.13}, "sites": [["In", "4b", 0, 0.187, 0], ["V", "2a", 0.2478, 0, 0.6016], ["V", "2a", 0.7478, 0, 0.397], ["O", "2a", 0.0725, 0, 0.2741], ["O", "2a", 0.5008, 0, 0.5006], ["O", "2a", 0.9277, 0, 0.7229], ["O", "4b", 0.2301, 0.3325, 0.2127], ["O", "4b", 0.2712, 0.1662, 0.7982]], "relaxed_in": "r²SCAN+U (U = 1 eV on V)", "starting_structure": "a calculated one from the Alexandria database"}, "ground_state": {"method": "r²SCAN+U", "program": "dft", "energy_above_hull_meV_per_atom": 26}, "notes_on_the_results": {"notes": ["By their coarse meshes of k-points, the list's energies can be several meV off.", "The crystal's relaxation began in space group C2/m with 11 atoms in the primitive cell, and didn't keep that symmetry.", "The magnetic order is undecided, since the lowest states are too close to rank with confidence. One of them has opposed spins and no net moment, and the values are for another. The pairs that O bridges at over 140° are V–O–V at 3.52 Å (179°).", "No state is clearly lower than this one, of those found from 16 collinear starts. The list's distances and energies, per V, are from rougher runs with fewer k-points, on the structure relaxed from parallel spins. With the two compared states relaxed and with the full k-points, the best other state lies 0.1 meV per V lower. That is so slight that parallel spins are shown by convention. The gap depends on the order: in r²SCAN+U and on the same k-points, another state, with opposed spins and no net moment, has a gap that is 0.28 eV wider. In the rougher runs, an opposed order at +2.0 meV per V has a gap in r²SCAN+U that is 0.36 eV wider than parallel spins'. The list leaves out further states, from +1.6 up.", "The electrons with a U may settle in several states, and this is the lowest that a search found in this cell. The orbitals with a U have less symmetry than the starting structure, and the atoms were free to follow."]}}